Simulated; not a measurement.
{"formula": "Au2CuGa", "space_group": "Amm2", "property": "plasma frequency and Fermi velocity", "method": {"name": "r²SCAN", "program": "The DFT code and BoltzTraP2 26.3.1", "known_error": "In our tests on 28 metals, its plasma frequencies missed the measured ones by 13% in the median and were mostly too high, most of all in the magnets Fe and FeSn, at 1.7 and 2.6 times the measured."}, "notes": ["BoltzTraP2 interpolated the bands from 540 irreducible k-points. The sums over the Fermi surface are at 300 K, without spin–orbit coupling. The plasma frequency is Drude's, unscreened. All electrons are taken to have one mean free path λ, which isn't calculated. Correlations that make electrons heavier are left out."], "values": {"plasma_frequency_eV": 7.59, "rms_fermi_velocity_1e5_m_per_s": 11.6, "resistivity_times_mean_free_path_1e-16_ohm_m2": 10.1, "lowest_plasma_frequency_eV": 7.53, "highest_plasma_frequency_eV": 7.63, "resistivity_times_mean_free_path_along_best_axis_1e-16_ohm_m2": 9.93, "resistivity_times_mean_free_path_along_worst_axis_1e-16_ohm_m2": 10.3}, "structure": {"cell": {"a": 3.093, "b": 6.796, "c": 5.89}, "sites": [["Au", "4d", 0, 0.2171, 0], ["Cu", "2b", 0.5, 0, 0.2921], ["Ga", "2b", 0.5, 0, 0.7181]], "relaxed_in": "r²SCAN", "starting_structure": "a calculated one from the Alexandria database"}, "ground_state": {"method": "r²SCAN", "program": "dft", "energy_above_hull_meV_per_atom": 46, "magnetic_order": "none"}, "notes_on_the_results": {"notes": ["The plasma frequency is 7.63 eV along c, 7.60 along b and 7.53 along a, with a root mean square of 7.59. On their own k-mesh, these sums have 0.25 states per eV and atom at the Fermi level.", "The resistivity times λ is 9.93 × 10⁻¹⁶ Ω m² along a, 10.2 along b and 10.3 along c, with a harmonic mean of 10.1."]}, "run_times": {"this_property": ["r²SCAN single point with band energies, 3 runs (4 atoms, 686 k-points): from 15 s (bands at 540 k-points) to 24 s (bands at 320 k-points) on 4 vCPUs (AMD EPYC), summing to 56 s.", "BoltzTraP2, band interpolation and Boltzmann transport, 2 runs (4 atoms, 3 bands): 7 s (540 irreducible k-points) and 8 s (205 irreducible k-points) on 4 vCPUs (Intel Xeon).", "Together these used 4.7 vCPU-minutes."]}}